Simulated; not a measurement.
{"film": "amorphous In–Ga–Zn oxide (In:Ga:Zn = 10:1:1)", "defect": "one H in an oxygen vacancy", "method": "Plane-wave PAW DFT in VASP 6.6.1, with the potentials In_d, Ga_d_GW, Zn, O and H, at 450 eV, in a periodic amorphous cell of about 72 metal atoms, made self-consistent at the one k-point (¼, ¼, ¼). Each run begins with a rough one in PBEsol, which in a charged cell gives a BRMIX warning, as it starts from neutral atoms. Every run is a single point at a structure that r²SCAN relaxed in our DFT code, in a cell that a learned potential had quenched. A defect's structure is a minimum from a search about one site. It needn't be the lowest there, nor its charge the stable one. The cell has one defect for about 100 O, and a uniform background cancels any charge. Its O are matched to the perfect film's by the least movement, which also names any vacant site, and a distance from the defect is from the nearest of that site and its H. r²SCAN and LAK are meta-GGAs, and HSE06 is a screened hybrid. A shift is a core electron's binding energy, as XPS sees it, less its element's mean in the perfect cell. An initial-state shift has no hole, and is that of the depth of r²SCAN's 1s level, for the metals too. A shift with the hole comes from the cost in total energy of taking an electron from one atom's O 1s, In 3d, Ga 2p or Zn 2p shell and out of the cell, while the valence electrons relax, without spin, and the atoms and the other core electrons are held. That cost less the 1s level's depth is set against its mean over eight O, or two atoms of that metal, drawn at random from the perfect cell, and the difference is added to the initial-state shift. A defect's cell is aligned with the perfect one on the levels of the half of the atoms that lie furthest from the defect. The atoms described are any hydroxyl's O, the nearest metal to any H on metal and, where electrons are trapped, the nearby metal or pair of metals whose spheres gain most s electrons in r²SCAN. Beside an H, those must also match the metals that hold the electrons in our DFT code. If that leaves no O or no metal, the most changed one is added, which is that within 4 Å whose 1s level the defect moves most, up or down. In, Ga and Zn count as bonded to O within 2.65, 2.35 and 2.5 Å, and to H within 2.45, 2.2 and 2.25, and H to O within 1.3.", "film's_making": "The film is modelled by 7 cubic, periodic and stoichiometric cells of 177 atoms, with no surface and no hydrogen of their own. A learned potential cooled each from a melt, at 30 K/ps from 1,900 to 700 K, at no pressure. Most compositions were cooled more slowly, but those like this one then tend to crystallise. 1 more of this film's cells was dropped for beginning to crystallise. r²SCAN relaxed the cells to zero pressure, though a cube keeps a shear stress of about 1 GPa, and aged them: it put a vacancy (neutral, and +2) or a proton at each O, or a hydride beside each metal atom, relaxed, undid that and relaxed again, and kept any form that was over 0.04 eV lower with no O–O or metal–metal bond. A wider search can still find lower ones. A sputtered or ALD film isn't made so, and its structure may differ.", "known_errors": "An initial-state shift can have the wrong sign beside a defect: in our first 450 or so defects, r²SCAN's hole added 0.4 to 1.0 eV at a hydroxyl, and took 0.3 to 1.0 eV from a metal with trapped electrons, 0.2 ± 0.1 from a hydride's metal and 0.1 ± 0.2 from an O beside a vacancy. Beside a charged defect that was alone, with no free carriers, the shifts would be roughly 0.2 eV higher for each positive charge and lower for each negative one, which can be 100% of them, and that isn't added. The few drawn atoms leave the zero of the shifts with a hole unsure by about 0.04 eV, or 8% of a shift of 0.5 eV. In five defects' cells, a cutoff of 600 eV or four k-points moved r²SCAN's shifts by at most 0.01 eV, or 2% of their mean size. Between gases, such shifts were within about 5% of those of PySCF with all electrons, though each metal had only two or three gases. No larger cell was tried, and no second code has repeated a film.", "lab_check": "Against hydroxyls' measured O 1s shifts in eight crystalline hydroxides and oxyhydroxides, r²SCAN's were 14% (0.16 eV) off on average, mostly too small, which passes our bar of 25%. LAK's and HSE06's were 12% off. In amorphous InGaZnO₄, ZnGa₂O₄ and ZnAl₂O₄, seven separations of O 1s from a metal's line, less the same in that metal's own oxide, were 92% (0.23 eV) off in r²SCAN, which misses that bar, though the sources themselves scatter by 0.1 to 0.3 eV. The shifts of metal–metal bonds in GaSe and InSe had the right sign and were 33% too small, but are too few for a test. No shift at a vacancy or a hydride was checked.", "series": "XPS shifts: single H atoms in oxygen vacancies in amorphous In–Ga–Zn oxide (In:Ga:Zn = 10:1:1)", "cell": {"name": "cell 2, site 94", "atoms_with_no_defect": "In60 Ga6 Zn6 O105", "side_Å": 13.31, "film's_density_g/cm³": 6.57}, "charge": "−1", "hydrogen_is": "H on metal", "metals_about_the_vacant_site_in_the_perfect_film": "In3", "atoms_within_4_Å_of_the_defect_or_described_below,_by_their_numbers_in_this_cell,_xyz_in_Å": "the vacant site: -0.20 -0.09 0.31; H 176: 0.00 0.00 0.00; In 30: 0.46 1.85 -0.53; In 13: -0.08 -1.73 -1.03; In 16: 0.21 -1.23 2.35; O 175: -0.78 -0.44 -2.62; O 137: -0.09 -2.85 0.86; O 158: 2.15 -0.78 1.79; Ga 60: -2.83 0.90 0.82; O 72: 2.52 1.45 -0.46; O 172: -0.10 2.69 1.33; O 167: 2.06 -1.82 -1.19; O 86: -1.41 2.55 -1.21; O 160: -2.30 -2.27 -0.94; In 54: 3.28 -0.48 0.00; O 145: -1.83 -1.85 2.75; O 108: 0.12 0.31 3.83; O 149: -3.54 0.58 -0.87; In 40: -2.35 1.09 -2.54; In 31: 0.49 2.24 3.23; In 2: -2.21 -3.36 0.98; O 113: 0.97 2.96 -2.38", "about_this_form": ["A wider search in r²SCAN has since found a lower form at this site and charge.", "In r²SCAN this form's highest filled level lies over the conduction edge or within 0.3 eV of it, so in a larger cell the band may take its electrons.", "Its H is bonded as at charge +1, and metals nearby trap the two further electrons. Except in Ga-rich films with no In, such forms nearly always lie over their site's form at +1 in HSE06, even with the Fermi level at the conduction edge.", "The film doesn't go back once this defect is undone, so its changes include a lasting rearrangement."], "atoms": [{"line": "O 1s of atom 86", "is": "the most changed O within 4 Å", "neighbours_(and_how_many_O_each_metal_has)": "In at 2.11 Å (4 O), In at 2.19 Å (6 O), In at 2.20 Å (5 O)", "from_the_defect_Å": 3.16, "in_the_perfect_film": "Ga at 1.89 Å (4 O), In at 2.27 Å (5 O), In at 2.28 Å (5 O), In at 2.29 Å (5 O)", "moved_from_there_Å": 0.25, "initial-state_shift_in_r²SCAN_eV": -0.28, "of_which_the_change_from_the_perfect_film_eV": -0.71, "shift_with_the_hole_eV": {"r²SCAN": -0.49, "LAK": -0.51, "HSE06": -0.51}}, {"line": "In 3d of atom 30", "is": "the nearest metal to an H on metal", "neighbours": "O at 2.10, 2.11, 2.11 and 2.22 Å; H at 1.97 Å; nearest metal In at 3.24 Å", "from_the_defect_Å": 1.97, "in_the_perfect_film": "O at 2.07, 2.11, 2.16, 2.23 and 2.28 Å; nearest metal In at 3.31 Å", "moved_from_there_Å": 0.21, "initial-state_shift_in_r²SCAN_eV": 0.31, "of_which_the_change_from_the_perfect_film_eV": 0.1, "shift_with_the_hole_eV": {"r²SCAN": 0.08, "LAK": 0.06, "HSE06": 0.08}}, {"line": "Ga 2p of atom 60", "is": "a metal with a share of the trapped electrons", "neighbours": "O at 1.85 and 1.86 Å; nearest metal In at 2.90 Å", "from_the_defect_Å": 2.86, "in_the_perfect_film": "O at 1.82, 1.83, 1.85 and 1.89 Å; nearest metal In at 2.93 Å", "moved_from_there_Å": 1.87, "s_electrons_gained_in_r²SCAN": 0.24, "initial-state_shift_in_r²SCAN_eV": 0.21, "of_which_the_change_from_the_perfect_film_eV": 0.06, "shift_with_the_hole_eV": {"r²SCAN": -0.41, "LAK": -0.44, "HSE06": -0.45}}], "other_atoms_within_4_Å": {"columns": "the atom (and its neighbours), its distance from the defect in Å, its initial-state shift in r²SCAN, and the change in that from the perfect film, in eV", "rows": ["In 13 (5 O and 1 H, was 6 O) 2.01 0.10 0.53", "In 16 (5 O, was 6 O) 2.37 -0.16 0.57", "O 175 (In3) 2.77 -0.38 -0.08", "O 137 (In4) 2.81 0.17 0.25", "O 158 (In3) 2.86 -0.45 0.40", "O 72 (In4) 2.94 0.05 0.10", "O 172 (In3) 2.96 -0.03 -0.04", "O 167 (In4) 2.99 0.23 0.10", "O 160 (In4) 3.28 0.23 0.08", "In 54 (6 O) 3.31 -0.48 0.09", "O 145 (In4) 3.42 -0.20 0.09", "O 108 (In3) 3.55 -0.05 0.21", "O 149 (In2Ga) 3.61 0.01 -0.16", "In 40 (6 O, was 5 O) 3.63 -0.34 -0.20", "In 31 (5 O) 3.79 -0.09 0.03", "In 2 (7 O, was 6 O) 3.90 -0.13 0.05", "O 113 (In4) 3.92 0.04 -0.39"]}, "initial-state_shifts_in_r²SCAN_of_the_cell's_104_O": {"mean_change_from_the_perfect_film_of_the_12_within_4_Å_eV": -0.01, "greatest_eV": {"here": 1.04, "at_the_same_sites_in_the_perfect_film": 1.03}, "number_over_+0.8_eV": {"here": 1, "at_the_same_sites_in_the_perfect_film": 2}}, "rough_addition_to_the_shifts_beside_the_defect_if_it_were_alone,_with_no_background_or_free_carriers,_as_a_point_charge_in_the_film's_calculated_static_permittivity_eV": -0.17, "mean_seconds_for_one_hole_on_16_vCPUs,_with_the_last_two_starting_from_r²SCAN's_orbitals": {"the start in PBEsol": 311, "r²SCAN": 481, "LAK": 581, "HSE06": 3033}, "run_times": ["r²SCAN ground state, with core levels and field gradients, in VASP, 2 runs (177 atoms): 630 to 759 s each on 16 vCPUs (AMD EPYC, Intel Xeon).", "single points with a core hole in r²SCAN, then LAK, then HSE06, in VASP, 3 runs (177 atoms): 3,958 to 4,878 s each on 16 vCPUs (AMD EPYC).", "LAK ground state, with core levels and field gradients, in VASP (177 atoms): 955 s on 16 vCPUs (AMD EPYC).", "HSE06 ground state, with core levels and field gradients, in VASP (177 atoms): 3,684 s on 16 vCPUs (AMD EPYC)."]}